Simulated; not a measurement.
{"formula": "ZrPd", "space_group": "Pm-3m", "property": "plasma frequency and Fermi velocity", "method": {"name": "r²SCAN", "program": "The DFT code and BoltzTraP2 26.3.1", "known_error": "In our tests on 28 metals, its plasma frequencies missed the measured ones by 13% in the median and were mostly too high, most of all in the magnets Fe and FeSn, at 1.7 and 2.6 times the measured."}, "notes": ["BoltzTraP2 interpolated the bands from 204 irreducible k-points. The sums over the Fermi surface are at 300 K, without spin–orbit coupling. The plasma frequency is Drude's, unscreened. All electrons are taken to have one mean free path λ, which isn't calculated. Correlations that make electrons heavier are left out.", "The remaining notes are on the crystal's structure and ground state.", "A real form can lie above another if it is made at high pressure or temperature. DFT can also misrank two forms, as r²SCAN puts rutile above anatase, and hcp Co above bcc."], "values": {"plasma_frequency_eV": 6.68, "rms_fermi_velocity_1e5_m_per_s": 5.43, "resistivity_times_mean_free_path_1e-16_ohm_m2": 6.22}, "structure": {"cell": {"a": 3.338}, "sites": [["Zr", "1a", 0, 0, 0], ["Pd", "1b", 0.5, 0.5, 0.5]], "relaxed_in": "r²SCAN", "starting_structure": "a calculated one from the Materials Project"}, "ground_state": {"method": "r²SCAN", "program": "dft", "energy_above_hull_meV_per_atom": 103, "magnetic_order": "none"}, "notes_on_the_results": {"notes": ["The remaining notes are on the crystal's structure and ground state.", "The crystal lies 103 meV per atom above another structure of this formula, one from the Materials Project in space group Cmcm."]}, "run_times": {"this_property": ["r²SCAN single point with band energies, 3 runs (2 atoms, 1,372 k-points): from 5 s (bands at 85 k-points) to 8 s (bands at 320 k-points) on 4 vCPUs, summing to 20 s.", "BoltzTraP2, band interpolation and Boltzmann transport, 2 runs (2 atoms, 2 bands): 9 s (85 irreducible k-points) and 11 s (204 irreducible k-points) on 4 vCPUs (AMD EPYC).", "Together these used 2.7 vCPU-minutes."]}}